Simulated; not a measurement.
{"formula": "Hf3Bi", "space_group": "Cmcm", "property": "relaxed structure and formation energy", "method": {"name": "r²SCAN", "program": "dft", "known_error": "On compounds other than oxides and halides in our tests, it missed measured formation enthalpies by 0.06 eV per atom and volumes by 1.6% on average. Its competing phases and elements may have used any of our builds. Put on one zero, their energies agreed within 0.13 meV per atom in nine of ten, but about one magnetic run in fifty ended in another state."}, "notes": ["A learned potential took the relaxation's first steps, and DFT finished it. No distortion of lower symmetry was looked for, except any that an order of spins or orbitals brings, so the crystal may be unstable against one.", "The values with spin–orbit coupling rest on a further run, with no atom moved. All the others leave it out. In our tests on four compounds of Pb, formation energies lay 0.12 eV per atom below measured enthalpies on average without the coupling, and 0.03 below with it.", "The hull is built from a list of measured and predicted phases of these elements, in the same method. Most of those were relaxed by a learned potential and then loosely by DFT, which in a few left the potential's cell as it was.", "In our tests the cohesive energies of 22 transition metals missed by 0.4 eV per atom on average, and a compound carries its elements' errors in proportion.", "Without spin–orbit coupling, which lowers free atoms of Tl, Pb, Bi and Po, the cohesive energy is too high.", "The states at the Fermi level are averaged over about 0.1 eV.", "A label such as Hf1 counts that element's sites, in the structure's order.", "The formation energy is relative to hcp Hf and rhombohedral Bi."], "caution": "Some of these results are doubtful; see the notes after them.", "values": {"formation_energy_eV_per_atom": -0.138, "energy_above_hull_meV_per_atom": 21, "cohesive_energy_eV_per_atom": 5.48, "band_gap_eV": 0.0, "states_at_fermi_level_per_eV_per_atom": 0.84, "unenhanced_sommerfeld_coefficient_mJ_per_K2_per_mol_of_atoms": 1.98, "density_g_per_cm3": 13.45, "volume_Å3_per_atom": 22.98, "magnetic_order": "none", "formation_energy_with_spin_orbit_eV_per_atom": -0.116, "band_gap_with_spin_orbit_eV": 0.0, "states_at_fermi_level_with_spin_orbit_per_eV_per_atom": 0.84, "dimensions_of_bonding": 3, "is_polar": false, "nearest_neighbours_Å": {"Hf–Hf": 2.99, "Hf–Bi": 3.05}, "neighbours": {"Hf1": "10 Hf at 2.99 to 3.46 Å and 2 Bi at 3.08 Å [cuboctahedron]", "Hf2": "4 Bi (2 at 3.05, 1 at 3.21 and 1 at 3.51 Å) and 8 Hf at 3.11 to 3.46 Å [cuboctahedron]", "Bi": "10 Hf at 3.05 to 3.51 Å and 2 Bi at 3.66 Å"}, "lowest_mixture_of_other_formulas": [{"formula": "Hf2Bi", "space_group": "C2/m", "share_of_atoms": 0.75, "formation_energy_eV_per_atom": -0.212, "structure_is_from": "the Materials Project"}, {"formula": "Hf", "share_of_atoms": 0.25}], "energy_above_that_mixture_meV_per_atom": 21}, "structure": {"cell": {"a": 9.16, "b": 9.818, "c": 4.089}, "sites": [["Hf", "4c", 0, 0.1109, 0.25], ["Hf", "8g", 0.245, 0.3793, 0.25], ["Bi", "4c", 0, 0.6544, 0.25]], "relaxed_in": "r²SCAN", "before_relaxation": {"source": "a calculated one from the Alexandria database", "space_group": "Cmcm", "cell": {"a": 9.192, "b": 9.791, "c": 4.132}, "sites": [["Hf", "4c", 0, 0.1109, 0.25], ["Hf", "8g", 0.2467, 0.3803, 0.25], ["Bi", "4c", 0, 0.6505, 0.25]]}}, "notes_on_the_results": {"notes": ["Another structure of this formula, one built by analogy with a form of Zr₃Bi, in space group I-4, lies 15 meV per atom below the crystal. That structure has a formation energy of −0.153 eV per atom and 23.2 Å³ per atom, and is listed with 16 atoms in its primitive cell. On its own mesh of k-points, that structure's gap is zero in r²SCAN.", "No lower state came from starting with parallel or opposed spins."]}, "run_times": {"relaxation_and_ground_state": ["The learned potential PET-MAD, first guess at the structure, which DFT may not use (8 atoms): 18 s on 4 vCPUs (AMD EPYC).", "r²SCAN single point, 12 runs (8 atoms): from 12 s (180 k-points, light settings) to 48 s (180 k-points, spin-polarised, light settings) on 4 vCPUs (Intel Xeon), summing to 6.5 min.", "r²SCAN single point, 4 runs (16 atoms, 90 k-points, spin-polarised, light settings): 9 to 15 s each on 16 vCPUs (AMD EPYC), summing to 51 s.", "r²SCAN relaxation (8 atoms, 192 k-points, 5 steps): 9 s on 16 vCPUs (AMD EPYC).", "r²SCAN single point with band energies (8 atoms, 252 k-points, bands at 202 k-points): 9 s on 16 vCPUs (AMD EPYC).", "r²SCAN single point with density of states (8 atoms, 147 k-points, 1,176-point k-mesh for the density of states): 10 s on 16 vCPUs (AMD EPYC).", "r²SCAN+SOC single point with density of states (8 atoms, 147 k-points, 1,176-point k-mesh for the density of states): 29 s on 16 vCPUs (AMD EPYC).", "Together these used 56 vCPU-minutes."]}}